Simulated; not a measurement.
{"formula": "InGaP2", "space_group": "P-4m2", "property": "barrier to an ion's migration", "of": {"ion": "In", "charge": 3, "mechanism": "vacancy", "path": "the easiest"}, "method": {"name": "r²SCAN in a supercell, on paths from nudged elastic bands in the learned potential PET-MAD", "program": "The DFT code, with UPET 0.3.1 and ASE 3.30 for the paths"}, "notes": ["The barrier is the least energy, above the lowest form of one isolated vacancy, at which the hops that were found join into an endless path. The energy to make the vacancy, its binding to other defects, and zero-point motion are left out.", "The supercell has 64 atoms and repeats every 11.4 Å, with the crystal's lattice held. The vacancy is made by removing In³⁺, against a uniform background charge, so no polaron goes with it. A real vacancy may take a lower charge than that.", "The potential's own values come from structures that the learned potential PET-MAD relaxed and DFT didn't. The potential was trained on r²SCAN, and has no notion of charge.", "The search follows a limited number of forms and hops, and can miss a lower path.", "Fixed settings of the search for hops, unless a run says otherwise: BFGS relaxes the defect's forms to 0.015 eV/Å or for 150 steps, whichever comes first. A band starts with 5 to 9 images between its ends, and has springs of 1 eV/Å² and the improved tangent. FIRE moves it to 0.3 eV/Å or for 25 steps, and then, with its top image climbing and looser limits for the others, to 0.04 eV/Å or for 80 steps. A band that passes a resting place is split there. A top image that hasn't settled is then moved on its own, by BFGS. A hop is given up if its ends relax to other places, if over 0.12 eV/Å is left on its top image, or if an atom jumps over 2.2 Å between images. In a larger cell BFGS relaxes each form and saddle to 0.01 eV/Å or for 110 steps, with a saddle kept from moving along its band. Any band still running 120 minutes into the search is stopped, and so is any relaxation at 180 minutes.", "Fixed settings of DFT's correction of a hop: it takes up to 10 quasi-Newton steps, which start from the potential's force constants and move no atom over 0.2 Å. They end once the next is predicted to change the energy by under 0.02 eV, or 0.06 after the last that is allowed, and that change is added. A saddle whose first forces reach 0.15 eV/Å (rms) is also tested by a step off it, if any step is left.", "The remaining notes are on the crystal's structure and ground state.", "The gap in r²SCAN is typically 20 to 30% too narrow, by our tests."], "caution": "Some of these results are doubtful; see the notes after them.", "structure": {"cell": {"a": 4.002, "c": 5.718}, "sites": [["In", "1a", 0, 0, 0], ["Ga", "1c", 0.5, 0.5, 0.5], ["P", "2g", 0, 0.5, 0.2714]], "relaxed_in": "r²SCAN", "starting_structure": "an ordered model of a disordered alloy, made by putting other elements into a structure from the Materials Project or the Crystallography Open Database and relaxing it with the learned potential PET-OMat"}, "values": {"barrier_eV": 1.64, "path_crosses_the_crystal": "in the ab plane", "hops_calculated_in_DFT": [{"between": "two In sites", "length_Å": 4.0, "direction": "along a", "saddle_above_the_lowest_form_eV": 1.64}], "neighbours_of_the_moving_ion": {"at_the_limiting_saddle": "3 P at 2.43 to 2.65 Å, 2 more P at 3.11 Å and 2 Ga at 3.28 Å", "nearest_other_atom_there": "P at 3.66 Å", "nearest_P_there_had_they_not_moved": "2.14 to 2.73 Å", "nearest_P_when_it_is_on_its_lattice_site": "4 at 2.53 Å"}, "by_the_learned_potential_alone": {"barrier_without_size_correction_eV": 1.08, "energies_along_the_limiting_hop_without_size_correction_eV": [0.0, 0.64, 0.9, 1.08, 1.07, 1.08, 0.8, 0.31, 0.0], "limiting_hop_bows_by_Å": 0.7}}, "ground_state": {"method": "r²SCAN", "program": "dft", "energy_above_hull_meV_per_atom": 29, "magnetic_order": "none"}, "notes_on_the_results": {"notes": ["The barrier isn't corrected for the strain between the defect and its periodic copies, which is often worth 0.1 eV. The potential's correction, from a cell of 256 atoms (19.7 Å), wasn't applied, since the potential is too far from r²SCAN here. By a sum over point charges, the charge's interaction with its copies makes the barrier too high by about 1.0 eV divided by the static permittivity, which wasn't calculated.", "On the potential's vacancy and saddle, r²SCAN found forces of 0.28 eV/Å (rms). Relaxing them in r²SCAN moved atoms by up to 0.55 Å. That took 1 step for the vacancy and 6 steps for the saddle.", "Joining hops into one network in all three directions takes 3.55 eV with a size correction, by a calculation that rests partly on structures which only the potential relaxed. The search tries no hop longer than 6.3 Å, and the 3.55 eV hop is nearly that long, so it may have missed a lower path. The 3.55 eV is by In's own sites alone, and a path by way of Ga's is probably lower.", "In the supercell the potential has 1.08 eV for the saddle that limits its own easiest path, and on the same structures, with no atom moved, a second potential, PET-OMat, has 1.06 eV.", "The remaining notes are on the crystal's structure and ground state.", "Another structure of this formula, one from Alexandria in space group I-42d, lies 17 meV per atom below the crystal."]}, "run_times": {"this_property": ["The learned potential PET-MAD, relaxations and nudged elastic bands for a vacancy's hops (63 atoms, at least 3 paths, minima and saddles relaxed again with 255 atoms): 2.3 min on 16 vCPUs (AMD EPYC).", "The learned potential PET-MAD, finite-difference Hessian to precondition DFT's steps, 2 runs (63 atoms): 51 to 53 s each on 4 vCPUs (AMD EPYC).", "r²SCAN single point, 10 runs (63 atoms, 1 k-point, charged cell): 17 to 23 s each on 4 vCPUs, summing to 3.4 min.", "Together these used 58 vCPU-minutes."]}}